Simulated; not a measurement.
{"formula": "Sn2Se3", "space_group": "P-3m1", "property": "electron–phonon coupling and superconductivity", "method": {"name": "Harmonic phonons and their coupling to the electrons by linear response in PBEsol, with spin–orbit coupling, and then the isotropic Eliashberg equations, with an assumed μ* of 0.13, the conventional value (arXiv:cond-mat/9604124), which we take at the phonons' root mean square energy", "program": "dft", "known_error": "In our tests on 11 heavy superconductors it gave 0.4 to 3.4 times the measured transition temperatures, and typically 0.8 times."}, "notes": ["The mesh of phonons stands for a supercell 17 Å wide. The electrons' smearing of 0.4 eV, with which the phonons were calculated, can hide a weak charge-density wave. For the sums over the Fermi surface, the phonons and their coupling were interpolated onto a much denser mesh.", "Our own script gets the gap at 0 K, which is Δ and not 2Δ, from the isotropic transition by Mitrović's fit, the coherence length from that gap, and the penetration depth from λ and the plasma energy, as means over directions for a crystal without defects.", "It's in PBEsol since we don't run r²SCAN's linear response with spin–orbit coupling."], "caution": "Some of these results are doubtful; see the notes after them.", "values": {"electron_phonon_coupling_lambda": 0.72, "lambda_by_the_element_that_moves": {"Sn": 0.33, "Se": 0.4}, "three_lowest_branches_share_of_lambda_percent": 42, "most_strongly_coupled_share_of_the_zone_that_gives_half_of_lambda_percent": 40, "superconducting_temperature_K": 2.7, "superconducting_temperature_at_other_mu_star_K": {"0.10": 3.7, "0.16": 1.9}, "superconducting_temperature_anisotropic_K": 3.0, "superconducting_temperature_by_mcmillans_formula_K": 3.0, "superconducting_temperature_by_allen_and_dynes_formula_K": 3.1, "superconducting_gap_meV": 0.42, "gap_spread_percent": 63, "london_penetration_depth_nm": 77, "coherence_length_nm": 160, "sommerfeld_coefficient_with_phonon_enhancement_mJ_per_K2_per_mol_of_formula_units": 7.2, "states_of_both_spins_at_fermi_level_per_eV_per_atom": 0.35, "plasma_energy_eV": 3.4, "root_mean_square_fermi_speed_1e6_m_per_s": 0.56, "coupling_weighted_logarithmic_mean_phonon_energy_meV": 8.7, "coupling_weighted_root_mean_square_phonon_energy_meV": 11, "lambda_times_mean_square_phonon_energy_meV2": 86, "phonon_energy_below_which_half_of_lambda_lies_meV": 8.5, "highest_phonon_energy_meV": 25}, "structure": {"cell": {"a": 3.993, "c": 9.462}, "sites": [["Sn", "2d", "1/3", "2/3", 0.1905], ["Se", "1a", 0, 0, 0], ["Se", "2d", "1/3", "2/3", 0.653]], "relaxed_in": "r²SCAN+rVV10", "starting_structure": "a calculated one from the Alexandria database"}, "ground_state": {"method": "r²SCAN+rVV10", "program": "dft", "energy_above_hull_meV_per_atom": 24, "magnetic_order": "none"}, "notes_on_the_results": {"notes": ["The values aren't for the structure given, but for the one to which it relaxes again in PBEsol without dispersion forces or spin–orbit coupling, where its volume is 2.4% smaller.", "The anisotropic transition temperature is from equations that let the gap vary over the Fermi surface, and follow the density of states away from the Fermi level. At a quarter of that temperature, the middle 90% of the states at the Fermi level have gaps of 0.30 to 0.58 meV, a spread of 63% of their mean.", "With an eighth of the points on the mesh for the Fermi surface, λ comes out within 1%, and the transition within 0.1 K. The full mesh's density of states is within 3% of the converged one. There were 2 runs, in which the phonons' mesh, the k-points and the Fermi surface's mesh stood for supercells of the following widths. At 12, 35 and 116 Å, the softest phonons depended much on their interpolation, and λ was 0.72. The run at 17, 33 and 133 Å gave this result. At q = (0, 0, 0.5) and q = (0.5, 0, 0.5) in the reciprocal axes of the cell that is given, where a distortion would double the primitive cell, the phonons are merely interpolated, so an instability there could be missed.", "The remaining notes are on the crystal's structure and ground state.", "Another structure of this formula, one built by analogy with a form of Sn₂S₃, in space group Pnma, lies 19 meV per atom below the crystal."]}, "run_times": {"this_property": ["PBEsol single point (5 atoms, 72 k-points): 4 s on 4 vCPUs (AMD EPYC).", "PBEsol relaxation, 2 runs (5 atoms, 6 steps): 12 s (400 k-points) and 20 s (882 k-points) on 4 vCPUs (AMD EPYC).", "PBEsol+SOC DFPT electron–phonon coupling with its ground state, Boltzmann resistivity and Eliashberg equations, 2 runs (5 atoms): 41 min (288 k-points, 36-point q-mesh, 18,432-point fine k- and q-mesh) and 47 min (243 k-points, 9-point q-mesh, 9,000-point fine k- and q-mesh) on 60 vCPUs (Intel Xeon).", "Together these used 88 vCPU-hours."]}}